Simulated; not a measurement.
{"formula": "Ca2SiO4", "space_group": "Pnma", "property": "point defect", "of": {"defect": "Cl on O's site", "site": ["O", "8d", 0.1623, 0.5555, 0.297]}, "method": {"name": "HSE06 supercell at one k-point, with the atoms relaxed from where r²SCAN left them after a search in PBEsol, and corrected for its size, with r²SCAN's changes of energy in a larger supercell of 280 atoms", "program": "VASP 6.6.1, with our DFT code for the band gap and the permittivities, and pydefect 0.10.1 for the correction", "known_error": "Twenty donors' levels were 0.13 eV from measured ones on average, but the eight deeper than 0.1 eV were 0.3 off and the worst 1.2; those tests had no larger supercell and no relaxation in the hybrid."}, "notes": ["The remaining notes are on the crystal's structure and ground state.", "The gap in r²SCAN is typically 20 to 30% too narrow, by our tests."], "caution": "Some of these results are doubtful; see the notes after them.", "structure": {"cell": {"a": 11.206, "b": 6.748, "c": 5.075}, "sites": [["Ca", "4a", 0, 0, 0], ["Ca", "4c", 0.2193, 0.25, 0.4903], ["Si", "4c", 0.4036, 0.25, 0.9272], ["O", "4c", 0.0391, 0.25, 0.7028], ["O", "4c", 0.4073, 0.25, 0.2475], ["O", "8d", 0.1623, 0.5555, 0.297]], "relaxed_in": "r²SCAN", "starting_structure": "a measured one from the Crystallography Open Database"}, "values": {"host_band_gap_eV": 5.95, "stable_charges": [1, -1], "transition_levels": [{"charges": "+1/-1", "above_valence_band_eV": 4.95, "below_conduction_band_eV": 0.99}]}, "ground_state": {"method": "r²SCAN", "program": "our DFT code", "energy_above_hull_meV_per_atom": 0, "magnetic_order": "none"}, "notes_on_the_results": {"notes": ["Charges from +1 to −1 were calculated, in a supercell of 112 atoms whose images lie 12.2 Å apart. There, at one mean-value k-point, away from Γ, VASP relaxed 34 defect structures with PBEsol, and then, with r²SCAN, the best at each charge that the defect held. A relaxation stops, often at its first step in the second functional, once it is predicted to gain under 4 meV more in the first or 8 meV in the second, and that gain is counted. One that runs out of steps may have up to 50 meV left. The size correction (after Kumagai and Oba) uses a static permittivity of 7.2 to 8.1 by axis. Each of three sites of O had its own search through the charges. The numbers here are for the site O3, on which the defect costs least in r²SCAN, to within 0.05 eV, at a charge of −1.", "VASP then relaxed the perfect cell and three of the defect's structures in HSE06, on the same lattice. The perfect cell's atoms moved by up to 0.01 Å, which gained 0.02 eV, and the defect's structures were given the same moves beforehand. The valence-band top is the perfect cell's highest level, moved by r²SCAN's step from its k-point to the true top. The gap of 5.95 eV is HSE06's by our DFT code on r²SCAN's structure, plus the 0.02 eV by which relaxing widened it at the cell's k-point.", "With r²SCAN, VASP also relaxed the states that are stable or nearly so in a larger supercell, of 280 atoms whose images lie 16.6 Å apart, and corrected them likewise. That changed their energies by −0.04 eV at +1, +0.01 eV at 0 and +0.01 eV at −1. HSE06 wasn't run in that cell, and its energies at those charges are given the same changes.", "As the Fermi level rises through the gap, the defect's charge goes from +1 to −1. (+1/−1) lies 4.95 eV above the valence-band top and 0.99 eV below the conduction-band bottom. It takes more than one electron at once (negative U), and there the charge 0 lies 0.39 eV higher.", "Counting from the valence-band top, the study from r²SCAN's energies, in HSE06's gap of 5.93 eV on r²SCAN's structure, has (+1/−1) at 4.86 eV.", "At a charge of +1, it has 1 Si at 2.18 Å and 3 Ca at 2.63 to 2.78 Å, where O had 1 Si at 1.64 Å and 3 Ca at 2.38 to 2.43 Å, and lies 0.3 Å off the site. At a charge of −1, it has 4 Ca at 2.52 to 2.88 Å, 5 O at 2.68 to 3.04 Å and 1 Si at 2.89 Å, where O had 1 Si at 1.64 Å and 3 Ca at 2.38 to 2.43 Å (of which 1 Ca is now 3.09 Å away and 1 Si is now 3.50 Å away), and lies 2.0 Å off the site.", "The defect's own relaxation in HSE06 gained 0.02 eV at +1, 0.03 eV at 0 and 0.01 eV at −1.", "The following capture's numbers are only for information, and aren't settled, since one of its two states isn't counted as stable. At a charge of −1 the defect can capture a hole from the valence-band top, which frees 4.56 eV. The atoms then move, by 3.7 amu^½ Å in mass-weighted distance, and give 1.52 eV to phonons, so the emission peaks at 3.04 eV. Of that relaxation, 0.38 eV is the correction for the cell's size, mostly for the ions' polarisation beyond it. The motion and its forces are only those within the cell. By the forces that set off that motion, the phonons' mean energy is 68 meV, and so the Huang–Rhys factor is 22. That makes the band 0.76 eV wide at half its height in the cold, and 0.82 eV at 300 K. The two states' parabolas cross 1.5 eV up, which is the classical barrier to capture without light. Any error in HSE06's gap passes into these energies. This capture is at the level (0/−1), 4.56 eV above the valence-band top and 1.39 eV below the conduction-band bottom. That isn't among the levels above, since the state at a charge of 0 misses being stable by 0.39 eV where it comes nearest. In that state, with one unpaired electron and 44% of the atoms' spin on one Si, it has 4 Ca at 2.52 to 3.03 Å, 3 O at 2.76 to 3.05 Å and 1 Si at 3.04 Å, where O had 1 Si at 1.64 Å and 3 Ca at 2.38 to 2.43 Å (of which 1 Si is now 3.19 Å away), and lies 1.5 Å off the site.", "The levels on the other sites are only for information, and are from r²SCAN's energies in the first supercell, counted from HSE06's valence-band top. On O1 it costs 0.57 eV more in mid-gap, and has (+1/0) at 4.45 eV; (0/−1) at 4.62 eV. On O2 it costs 0.96 eV more in mid-gap, and has (+1/−1) at 5.55 eV.", "At a charge of −1 it has moved so far that it is really an interstitial beside a vacancy. Only the nearest neighbours are listed, so longer bonds may be left out. An element's sites are numbered in the order in which the structure lists them.", "HSE06 often makes so wide a gap too narrow, by a few tenths of an eV or, in the widest, by over 2 eV, so levels may lie further from one edge or both than is given, and one just inside the true gap may be missed."]}, "run_times": {"this_property": ["Our DFT code, r²SCAN single point (28 atoms, 24 k-points): 14 s on 4 vCPUs (AMD EPYC).", "Our DFT code, HSE06 single point with band energies (28 atoms, 18 k-points, bands at 8 k-points): 2.5 min on 16 vCPUs (AMD EPYC).", "Our DFT code, r²SCAN single point with band energies (28 atoms, 64 k-points, bands at 4 k-points): 24 s on 4 vCPUs (AMD EPYC).", "Our DFT code, r²SCAN DFPT Γ-point phonons, permittivity and Born charges with their ground state (28 atoms, 24 k-points, further k-points of its own for the field's response): 63 s on 16 vCPUs (AMD EPYC).", "pydefect, finite-size charge corrections, 36 runs: 2 to 4 s each on 4 vCPUs (AMD EPYC), summing to 85 s.", "Its runs, timed or not, include those on the perfect crystal, and the semilocal search for the defect's structures."]}}